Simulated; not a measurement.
{"film": "amorphous InGaZnO₄ (cooled at 270 K/ps)", "defect": "one added O", "series": "Added O atoms in amorphous InGaZnO₄ (cooled at 270 K/ps), from site to site", "method": "Plane-wave PAW DFT in our DFT code, at the one k-point (¼, ¼, ¼) and at the film's own fixed lattice. r²SCAN found the structures, with the middle of a smooth cutoff at 330 eV in the searches and then at 540 eV. HSE06, DD-PBE0 and HISS are single points at those structures, at 510 eV. DD-PBE0 has 1/ε∞ = 0.279 of exact exchange, by the film's calculated ε∞, and HISS is a double range-separated hybrid. An even number of electrons was relaxed without spin, and then tested for a lower magnetic state in r²SCAN, but in the hybrids only at a peroxide's saddles with a narrow gap. \"HSE06, relaxed\" is no single point, but has each structure converged again in HSE06. At each charge DFT relaxed starting structures about the site. Where a first round of those gave a form of the wanted sort, with an even number of electrons, a learned potential proposed more. The lowest form of that sort was taken, which needn't be the lowest in the cell. Where hops were searched, it then settled, step by step, into any lower minimum that it reaches with its charge kept, either over less than 0.2 eV or, if that minimum is no hop away, by a way no higher than its lowest hop. The film wasn't annealed about it. At −2 the added O is an oxide ion like the rest, and is taken to be the one that is left over when all O are matched to the perfect film's sites by the least movement. At 0 two O are bonded, as a peroxide. The first starts lay within about 3.5 Å of the chosen O, and were followed wherever they relaxed to. The charge −1, which has one hole within 4.2 Å of the added O, was searched from their forms. A single hole counts as trapped if two atoms have at least 0.45 of its spin in r²SCAN, by Hirshfeld's moments. r²SCAN tends to spread a hole, and to distort the film too little about it. It may find none where a hybrid would, and the hybrids' single points may bind one too weakly. That, or a missed form, would make the correlation energy U too low. So a hole was also relaxed in HSE06 directly, with the metals pushed back from one O near the defect, and the spin set there. It began from r²SCAN's lowest minimum, or from the form with no hole, and r²SCAN's starts may include its result. In \"HSE06, relaxed\", levels and comparisons between sites take the lower of the two forms, unless that hole went over 4.2 Å away. Where it's over 0.1 eV the lower, those comparisons leave out the other methods' values that involve this charge, as a film's means always do. They leave out those values in every method where HSE06's hole didn't stay at the defect, and r²SCAN's lies over 0.2 eV above one that spread or went elsewhere. A formation energy has the Fermi level at the same method's conduction edge, counts O from ½O₂ at rest, and has Kumagai and Oba's correction for a charge's images. A level (q/q′) is the Fermi level at which those charges' lowest forms tie. Unless they say otherwise, levels are counted from the same method's conduction edge in the perfect cell, with its atoms at rest, so a positive one is in the band. The valence edge is that cell's highest filled level, and a level under it means that the holes would rather be in the band. Two charges' forms may lie at different places, and what is calculated from both then includes the energy of that move. The edges are from a 2×2×2 mesh through Γ. Electrons that spread over more than a quarter of the atoms are the band's, and give no value. Atoms' charges and spins, lengths and harmonic wavenumbers are r²SCAN's, the last with all but the defect's own atoms held. A free energy adds the ideal gases, those atoms' modes and an O₂'s spin states, less the chosen O's three modes for each O of the film that those atoms include or replace, and no other change in the film's vibrations or edges. To see whether the glass itself had relaxed, each of r²SCAN's forms was undone and relaxed, which can miss a gain. A form one hop away wasn't, and may include one. It's the end of a hop that was recorded, and others may end lower. In, Ga and Zn count as bonded to O, F or N within 2.65, 2.35 and 2.5 Å, and to Cl within 0.35 more. Two anions are bonded within 2.1 Å, or 2.3 with Cl. A metal's count of O leaves out an added O₂. Its bond to O is broken or made if it passes that length by 0.15 Å on both sides. Coordinates are in Å from the middle of the defect's anions, or from the O that has most of a lone hole, as are a form's distances to the chosen site and to other forms. The film's change leaves out any atom that is added or taken out, with its bonds.", "film's_making": "The film is modelled by 8 cubic, periodic and stoichiometric cells of 168 atoms, with no surface and no hydrogen of their own. A learned potential cooled each from a melt, at 270 K/ps from 1,900 to 700 K, at no pressure. r²SCAN relaxed the cells to zero pressure, though a cube keeps a shear stress of about 1 GPa, and aged them: it put a vacancy (neutral, and +2) or a proton at each O, or a hydride beside each metal atom, relaxed, undid that and relaxed again, and kept any form that was over 0.04 eV lower with no O–O or metal–metal bond. A wider search can still find lower ones. A sputtered or ALD film isn't made so, and its structure may differ.", "known_errors": "At 30 sites of ten such defects in three compositions, r²SCAN's search was repeated with up to twice the starts and other random shakes. Of their 55 forms, 51 kept their energy within 0.05 eV. The other four differed by 0.3 to 0.5 eV (20 to 35% of r²SCAN's mean gap), two each way, so a search can miss a lower form. In cells four times as large, relaxed again in r²SCAN at the lower cutoff and with no new search, 55 formation energies moved by 0.13 eV, and 39 levels by 0.12 (root mean squares; both about 9% of that gap). Those of charged added O, of two holes and of two trapped electrons moved by up to 0.5. At the same structures, 16 r²SCAN levels differed in VASP by 0.04 eV, and 47 formation energies by 0.08 (root mean squares; 3 and 6% of that gap). From each method's conduction edge, 27 two-electron levels of added O, and of N, F or Cl in an O's place, lay on average 0.60 eV higher in r²SCAN than in the RPA with G₀W₀'s edge, and 0.42 higher in HSE06 (20 and 14% of G₀W₀'s gap). DD-PBE0's and HISS's differed from the RPA's by 2 and 4% of it (root mean squares).", "lab_check": "No energy or level of this defect in an amorphous film was compared with a measurement, so those and their trends with composition are unchecked. We found no sound measured energy of a peroxide of In, Ga or Zn. In crystals, the enthalpies of making Li₂O₂, SrO₂ and BaO₂ from their metals' oxides and O₂ were compared with measured ones, at 298 K and with r²SCAN's harmonic modes. HSE06's were too high by 0.29 eV for each added O (a root mean square; 49% of their size), which misses our bar of 0.2 eV, DD-PBE0's by 49%, HISS's by 41% and r²SCAN's by 27%. HSE06's changes between metals were off by 17% of the measured changes, within our bar of 50%. HSE06's gap of amorphous InGaZnO₄ is 21% under measured ones, and DD-PBE0's and HISS's are 8 to 9% over.", "cell": {"atoms": "In24 Ga24 Zn24 O96", "side_Å": 12.96, "film's_density_g/cm³": 5.75}, "site": "cell 8, site 125, an O that was chosen at random, apart from its cell's others, though its defect then led to a lower form of the cell", "cell's_gap_eV": {"r²SCAN": 1.32, "HSE06": 2.45, "DD-PBE0": 3.43, "HISS": 3.37, "HSE06, relaxed": 2.52}, "calculated_static_permittivity_in_the_correction": 12.3, "charges": [{"charge": "0", "starting_structures": "48", "it_is": "a peroxide ion", "bonds": ["O–O at 1.501 Å"], "its_anions": [{"atom": "O", "its_metals_(and_how_many_O_each_has)": "Zn at 1.91 Å (4 O), Ga at 2.05 Å (5 O)", "Bader_charge_e": -0.71}, {"atom": "O", "its_metals_(and_how_many_O_each_has)": "Ga at 1.98 Å (5 O), Zn at 1.99 Å (4 O)", "Bader_charge_e": -0.7}], "from_the_chosen_site_Å": 3.6, "film's_change": {"furthest_move": "O by 0.54 Å", "move_over_0.5_Å": "1 O", "bonds_made": "1 Ga–O"}, "atoms_within_3.5_Å_xyz": "O -0.56 -0.49 -0.10; O 0.56 0.49 0.10; Ga 0.89 0.41 -1.85; Zn 0.40 -2.14 0.03; Zn 1.11 0.64 2.00; Ga -2.06 -0.59 1.29; O -0.83 0.38 2.44; O -0.72 1.31 -2.24; O 2.45 -0.63 -1.63; O -0.65 -2.73 1.62; O -3.04 1.00 0.88; O 0.45 -1.07 -3.19; O 2.09 -2.55 1.14; O -2.91 -1.91 0.25", "its_own_atoms'_wavenumbers_cm⁻¹": [849, 540, 489, 362, 242, 187], "formation_energy_eV": {"r²SCAN": 0.68, "HSE06": 0.91, "DD-PBE0": 0.91, "HISS": 0.9, "HSE06, relaxed": 0.91}, "to_add_for_a_free_energy_eV": {"against": "0.2 bar of O₂"}}, {"charge": "−1", "starting_structures": "8", "its_anions": [{"atom": "O", "its_metals_(and_how_many_O_each_has)": "Zn at 1.90 Å (4 O), In at 2.18 Å (6 O), In at 2.32 Å (6 O)", "Bader_charge_e": -1.0, "spin": 0.48}], "atoms_with_at_least_0.1_of_the_hole's_spin": [{"atom": "O", "its_metals_(and_how_many_O_each_has)": "Zn at 1.90 Å (4 O), In at 2.18 Å (6 O), In at 2.32 Å (6 O)", "Bader_charge_e": -1.0, "spin": 0.48, "is_the_defect's_own_atom": true}, {"atom": "O", "its_metals_(and_how_many_O_each_has)": "Zn at 1.90 Å (4 O), Zn at 1.90 Å (4 O), In at 2.15 Å (6 O)", "Bader_charge_e": -1.04, "spin": 0.39, "from_the_first_Å": 2.3, "is_the_defect's_own_atom": false}], "from_the_chosen_site_Å": 5.05, "film's_change": {"furthest_move": "O by 0.81 Å", "move_over_0.5_Å": "3 O", "bonds_broken": "1 In–O, 1 Ga–O and 3 Zn–O", "bonds_made": "2 In–O"}, "atoms_within_3.5_Å_xyz": "O 0.00 0.00 0.00; Zn -1.88 0.05 -0.23; In 0.59 0.87 -1.91; O 0.03 -2.27 0.41; In 1.91 -1.31 0.01; O 2.40 1.18 -0.89; O 1.46 -1.25 -2.16; Zn -1.17 -2.01 1.86; O -1.06 -0.05 -2.87; O -0.63 -0.46 2.96; O -0.43 2.64 -1.57; O -2.71 -0.80 1.46; Ga 1.05 0.20 3.07; O 2.35 -0.79 2.15; Zn 2.49 2.13 0.77; O -2.85 1.85 -0.36; O -1.45 2.22 2.20; Ga -0.15 -1.61 -3.05; O 1.57 1.85 2.47", "formation_energy_eV": {"r²SCAN": -0.35, "HSE06": -0.19, "DD-PBE0": -0.63, "HISS": -0.79, "HSE06, relaxed": -0.25}, "of_which_the_images'_correction_in_r²SCAN_eV": 0.09, "the_hole_as_it_relaxed_in_HSE06_directly,_with_that_method's_lengths_and_spins": {"its_anions": [{"atom": "O", "its_metals_(and_how_many_O_each_has)": "Zn at 1.92 Å (4 O), In at 2.20 Å (6 O), In at 2.38 Å (6 O)", "spin": 0.63}], "atoms_with_at_least_0.1_of_the_hole's_spin": [{"atom": "O", "its_metals_(and_how_many_O_each_has)": "Zn at 1.92 Å (4 O), In at 2.20 Å (6 O), In at 2.38 Å (6 O)", "spin": 0.63, "is_the_defect's_own_atom": true}, {"atom": "O", "its_metals_(and_how_many_O_each_has)": "Zn at 1.90 Å (4 O), Zn at 1.91 Å (4 O), In at 2.11 Å (6 O)", "spin": 0.3, "from_the_first_Å": 2.28, "is_the_defect's_own_atom": false}], "from_the_chosen_site_Å": 5.04, "from_the_other_charges'_forms_Å": {"0": 5.5, "−2": 0.4}, "film's_change": {"furthest_move": "O by 0.76 Å", "move_over_0.5_Å": "3 O, 1 Ga and 1 In", "bonds_broken": "3 In–O, 1 Ga–O and 3 Zn–O", "bonds_made": "2 In–O"}, "formation_energy_eV": {"HSE06, relaxed": -0.25}}}, {"charge": "−2", "starting_structures": "39", "it_is": "an oxide ion", "its_anions": [{"atom": "O", "its_metals_(and_how_many_O_each_has)": "Zn at 1.91 Å (4 O), In at 2.09 Å (6 O), In at 2.18 Å (6 O)", "Bader_charge_e": -1.25}], "from_the_chosen_site_Å": 5.27, "film's_change": {"furthest_move": "O by 0.80 Å", "move_over_0.5_Å": "4 O, 2 Zn, 1 Ga and 1 In", "bonds_broken": "2 In–O, 1 Ga–O and 2 Zn–O", "bonds_made": "2 In–O and 1 Ga–O"}, "atoms_within_3.5_Å_xyz": "O 0.00 0.00 0.00; Zn -1.70 -0.81 -0.31; In 0.39 0.68 -1.93; In 1.47 -1.60 0.00; O -0.52 -2.55 0.15; O 2.26 1.13 -1.09; Zn 2.15 1.83 0.67; O 1.27 -1.54 -2.20; O -0.84 -0.81 2.80; O -0.68 2.44 -1.77; O -1.24 -0.37 -2.81; Ga 0.79 -0.05 3.00; O 2.09 -1.08 2.12; O 1.32 1.61 2.45; O -1.70 1.96 2.07; Zn -1.38 -2.48 1.85; O -2.90 -1.16 1.42", "its_own_atoms'_wavenumbers_cm⁻¹": [535, 441, 385], "highest_filled_Kohn–Sham_level,_where_it's_over_the_valence_edge_and_lies_at_the_defect,_from_the_conduction_edge_eV": {"r²SCAN": -0.89, "HSE06": -1.92, "DD-PBE0": -2.89, "HISS": -2.82, "HSE06, relaxed": -1.97}, "formation_energy_eV": {"r²SCAN": -1.06, "HSE06": -1.28, "DD-PBE0": -2.16, "HISS": -2.4, "HSE06, relaxed": -1.37}, "of_which_the_images'_correction_in_r²SCAN_eV": 0.42, "to_add_for_a_free_energy_eV": {"against": "0.2 bar of O₂"}}], "between_the_charges'_forms_in_r²SCAN_Å": {"0 and −1": 5.5, "0 and −2": 5.6, "−1 and −2": 0.4}, "levels_from_the_conduction_edge_eV": {"(0/−2)": {"r²SCAN": -0.87, "HSE06": -1.1, "DD-PBE0": -1.53, "HISS": -1.65, "HSE06, relaxed": -1.14}, "(0/−1)": {"r²SCAN": -1.04, "HSE06": -1.1, "DD-PBE0": -1.54, "HISS": -1.69, "HSE06, relaxed": -1.17}, "(−1/−2)": {"r²SCAN": -0.71, "HSE06": -1.1, "DD-PBE0": -1.53, "HISS": -1.61, "HSE06, relaxed": -1.12}}, "those_levels_over_the_valence_edge_eV": {"(0/−2)": {"r²SCAN": 0.45, "HSE06": 1.35, "DD-PBE0": 1.9, "HISS": 1.72, "HSE06, relaxed": 1.38}, "(0/−1)": {"r²SCAN": 0.28, "HSE06": 1.35, "DD-PBE0": 1.89, "HISS": 1.68, "HSE06, relaxed": 1.36}, "(−1/−2)": {"r²SCAN": 0.61, "HSE06": 1.35, "DD-PBE0": 1.9, "HISS": 1.76, "HSE06, relaxed": 1.4}}, "correlation_energy_U,_the_second_electron's_level_less_the_first's_eV": {"r²SCAN": 0.33, "HSE06": 0.0, "DD-PBE0": 0.0, "HISS": 0.08, "HSE06, relaxed": 0.05}, "stablest_of_these_charges_at_the_conduction_edge,_before_any_hop": {"r²SCAN": "−2", "HSE06": "−2", "DD-PBE0": "−2", "HISS": "−2", "HSE06, relaxed": "−2"}, "those_methods_agree_on_it": true, "notes": ["Adding this defect and undoing it lowered the cell by 0.58 eV in r²SCAN, so the search began again from the lower cell, in which the chosen O may have moved, and all values are counted from that."], "note_on_the_runs": "A run of rough relaxations has up to four, with the time of all and the steps of the longest.", "run_times": ["rough r²SCAN relaxations of a search, in our DFT code, 63 runs (168 to 169 atoms): 87 to 1,999 s each on 4 vCPUs (AMD EPYC, Intel Xeon).", "relaxations with a learned potential, and not DFT, 4 runs (169 atoms): 5 to 11 s each on one shared H100.", "r²SCAN relaxation and single point, in our DFT code, 8 runs (168 to 169 atoms): 179 to 627 s each on 8 vCPUs (AMD EPYC, Intel Xeon).", "single points in HSE06, DD-PBE0, HISS, with the search for lower states, in our DFT code, 4 runs (168 to 169 atoms): 41 to 115 s each on one H100.", "HSE06 relaxation and single point, in our DFT code, 5 runs (168 to 169 atoms): 22 to 61 s each on one H100.", "r²SCAN force constants by finite differences, in our DFT code, 3 runs (168 to 169 atoms): 186 to 666 s each on 8 vCPUs (AMD EPYC, Intel Xeon).", "the molecule O₂ in each method, in our DFT code (2 atoms): 69 s on one H200.", "rough r²SCAN relaxations of a search, in our DFT code (168 atoms): 49 s on 8 vCPUs (AMD EPYC).", "single points in r²SCAN, HSE06, DD-PBE0, HISS, with the search for lower states, in our DFT code (168 atoms): 133 s on one H100.", "single points in HSE06, with the search for lower states, in our DFT code (168 atoms): 52 s on one H100."]}